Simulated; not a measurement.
{"formula": "RaCe2VO5", "space_group": "Immm", "property": "Bader charges", "method": {"name": "r²SCAN+U (U = 1 eV on Ce and 1 eV on V), with Bader's analysis of the density", "program": "our DFT code", "known_error": "In our tests on over 100 crystals, our DFT code's and VASP's mean charges of an element differed by 0.01 e in the median, and by about 0.3 e at most, in perchlorates, where our DFT code's match a calculation with all the electrons."}, "notes": ["A Bader charge is not an oxidation state: in a salt it's usually smaller, and in an alloy it also counts how the atoms share the space.", "Our own script averages the atoms' charges, and gives any maximum of the density on a bond between two like atoms of a non-metal or metalloid to those atoms.", "The values leave out spin–orbit coupling.", "The remaining notes are on the crystal's structure and ground state.", "Nearly all the compounds of Ra from which the hull is built are copies of like elements' compounds, so a missing competing phase is likelier than usual.", "In our tests on oxides, the gap in r²SCAN with a U missed measured ones by 0.5 eV on average, and was about as often too wide as too narrow.", "r²SCAN+U can choose the wrong magnetic order, or give one to a crystal that really has none."], "caution": "The crystal's structure or ground state is in some doubt; see the notes after the results.", "structure": {"cell": {"a": 3.994, "b": 6.021, "c": 11.66}, "sites": [["Ra", "2a", 0, 0, 0], ["Ce", "4j", 0.5, 0, 0.2955], ["V", "2c", 0.5, 0.5, 0], ["O", "2d", 0.5, 0, 0.5], ["O", "8l", 0, 0.2353, 0.356]], "relaxed_in": "r²SCAN+U (U = 1 eV on Ce and 1 eV on V)", "starting_structure": "a guess, made by putting other elements into another crystal's structure, with its cell estimated from like compounds, by learned potentials and a fit to DFT's volumes"}, "values": {"mean_charges_e": {"Ra": 1.54, "Ce": 2.01, "V": 1.54, "O": -1.42}, "mean_basin_volumes_Å3": {"Ra": 27.3, "Ce": 17.8, "V": 9.2, "O": 13.6}}, "ground_state": {"method": "r²SCAN+U", "program": "our DFT code", "energy_above_hull_meV_per_atom": 9, "magnetic_order": "antiferromagnetic"}, "notes_on_the_results": {"notes": ["The remaining notes are on the crystal's structure and ground state.", "The lowest calculated mixture of competing phases rests on the fitted energy of V, with which that metal's compounds are usually off by 0.1 eV for each of its atoms, and seldom by over 0.3. Alloys and other metal-rich compounds of V are left out in r²SCAN+U, and one of them might lower the mixture."]}, "run_times": {"this_property": ["Our DFT code, r²SCAN+U single point with Bader charges (18 atoms, 144 k-points, spin-polarised): 96 s on 16 vCPUs (Intel Xeon)."]}}